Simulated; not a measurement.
{"formula": "Na3(H2SO4)(HSO4)3", "space_group": "P1", "property": "band gap", "method": {"name": "HSE06, without phonons or spin–orbit coupling, but for the values that name the coupling", "program": "dft"}, "notes": ["Coordinates of k are in the reciprocal axes of the conventional cell."], "values": {"band_gap_eV": 7.77, "gap_type": "direct", "valence_top_at": "Γ", "conduction_bottom_at": "Γ", "least_direct_gap_eV": 7.77, "band_gap_with_spin_orbit_eV": 7.77}, "structure": {"cell": {"a": 5.684, "b": 6.983, "c": 8.679, "alpha": 104.84, "beta": 92.02, "gamma": 105.62}, "sites": [["Na", "1a", 0, 0, 0], ["Na", "1a", 0.1793, 0.3587, 0.4071], ["Na", "1a", 0.3818, 0.7388, 0.8354], ["H", "1a", 0.0524, 0.9807, 0.5415], ["H", "1a", 0.339, 0.7625, 0.2853], ["H", "1a", 0.6021, 0.4897, 0.0481], ["H", "1a", 0.6876, 0.3946, 0.4213], ["H", "1a", 0.7713, 0.2467, 0.7818], ["S", "1a", 0.3963, 0.2237, 0.753], ["S", "1a", 0.5343, 0.046, 0.2382], ["S", "1a", 0.8582, 0.6953, 0.5895], ["S", "1a", 0.9771, 0.5091, 0.0712], ["O", "1a", 0.056, 0.6069, 0.6104], ["O", "1a", 0.0569, 0.6737, 0.9939], ["O", "1a", 0.1428, 0.5353, 0.2127], ["O", "1a", 0.2336, 0.1979, 0.6093], ["O", "1a", 0.3118, 0.0564, 0.827], ["O", "1a", 0.3262, 0.1249, 0.2163], ["O", "1a", 0.4405, 0.429, 0.8651], ["O", "1a", 0.4637, 0.8953, 0.3445], ["O", "1a", 0.6056, 0.9369, 0.0895], ["O", "1a", 0.6387, 0.5263, 0.4854], ["O", "1a", 0.6457, 0.2114, 0.6876], ["O", "1a", 0.7299, 0.5242, 0.14], ["O", "1a", 0.7459, 0.2118, 0.3367], ["O", "1a", 0.7717, 0.7954, 0.7336], ["O", "1a", 0.9287, 0.8422, 0.4835], ["O", "1a", 0.9285, 0.3025, 0.9595]], "relaxed_in": "r²SCAN", "starting_structure": "a guess, made by putting other elements into another crystal's structure, and relaxing or resizing it with learned potentials"}, "ground_state": {"method": "r²SCAN", "program": "dft", "energy_above_hull_meV_per_atom": 1, "band_gap_eV": 6.56, "magnetic_order": "none"}, "notes_on_the_results": {"notes": ["The valence bands are as high at a point near k = (0.25, −0.33, 0.25), to within 0.01 eV.", "Spin–orbit coupling doesn't change the gap in r²SCAN on this structure, and so is taken not to change HSE06's."], "on_the_method": {"known_error": "In our tests on 19 crystals other than halides to which it gave over 6 eV, HSE06 missed the measured gap, mostly an edge of absorption, by 0.65 eV on average, and was usually too narrow."}}, "run_times": {"this_property": ["HSE06 single point with band energies (28 atoms, 24 k-points, bands at 5 k-points): 46 s on 16 vCPUs (Intel Xeon).", "r²SCAN+SOC single point with band energies (28 atoms, 36 k-points, with a search for the band edges over many further k-points): 2.3 min on 16 vCPUs (Intel Xeon).", "Together these used 50 vCPU-minutes.", "Of these, the runs added for a study of the band edges with spin–orbit coupling (methods run: r²SCAN+SOC) used 37 vCPU-minutes.", "A calculation may also rest on runs that weren't added for it."]}}